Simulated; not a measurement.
{"formula": "CaAuF5", "space_group": "P-1", "property": "electronic permittivity and Born charges", "method": {"name": "HSE06 perturbation theory, with the ions held, on the structure from r²SCAN", "program": "dft", "known_error": "In our tests of HSE06 on 19 crystals without moments, the electronic permittivity was typically 2% from the measured one, and at worst 35% too low."}, "notes": ["The indices and the reflectance, at normal incidence, hold well below the gap and above the vibrations, and the polarisability is by Clausius and Mossotti's relation. A single permittivity is a mean over directions, and the single index and the reflectance follow from the mean electronic permittivity. The principal indices are listed lowest first, and the birefringence is their spread.", "Tensors have x along a and y in the plane of a and b, and a Born tensor is that of the atom at its site's listed position, with a row for each direction of the field. An element's sites are numbered in the structure's order.", "The structure's stability wasn't tested in HSE06.", "The values leave out spin–orbit coupling.", "The remaining notes are on the crystal's structure and ground state.", "In our tests on compounds of Rh, Ir, Pd, Pt or Au with oxygen or a halogen, the gap in r²SCAN was typically 30 to 50% narrower than HSE06's, which may itself be too wide.", "With spin–orbit coupling a gap in r²SCAN is usually too narrow, so it needn't be nearer the real one than the gap without."], "values": {"electronic_permittivity": 2.17, "refractive_index": 1.47, "principal_refractive_indices": [1.369, 1.514, 1.532], "birefringence": 0.164, "reflectance_below_the_gap": 0.037, "electronic_polarisability_Å3_per_formula_unit": 7.96, "electronic_permittivity_tensor": [[2.17, -0.2, -0.09], [-0.2, 2.05, -0.07], [-0.09, -0.07, 2.29]], "born_charges_e": [{"site": "Ca", "mean": 2.54, "tensor": [[2.58, -0.2, -0.32], [0, 2.4, 0.13], [-0.06, -0.3, 2.64]]}, {"site": "Au", "mean": 2.27, "tensor": [[2.18, -0.88, -0.25], [-0.9, 1.84, -0.39], [-0.34, -0.25, 2.78]]}, {"site": "F1", "mean": -1.23, "tensor": [[-1.86, 0.01, 0.03], [0, -0.85, -0.1], [-0.02, -0.04, -0.96]]}, {"site": "F2", "mean": -0.9, "tensor": [[-0.4, 0.09, -0.13], [0.06, -0.9, 0.61], [-0.11, 0.67, -1.42]]}, {"site": "F3", "mean": -0.89, "tensor": [[-1.05, 0.45, 0.4], [0.39, -0.8, -0.43], [0.32, -0.38, -0.81]]}]}, "structure": {"cell": {"a": 4.29, "b": 5.083, "c": 5.957, "alpha": 93.4, "beta": 101.71, "gamma": 109.5}, "sites": [["Ca", "1a", 0, 0, 0], ["Au", "1g", 0, 0.5, 0.5], ["F", "1d", 0.5, 0, 0], ["F", "2i", 0.1045, 0.3839, 0.7992], ["F", "2i", 0.2023, 0.2574, 0.3706]], "relaxed_in": "r²SCAN", "starting_structure": "a calculated one, made by putting other elements into a structure from the Materials Project or the Crystallography Open Database and relaxing it with the learned potential PET-OMat"}, "ground_state": {"method": "r²SCAN", "program": "dft", "energy_above_hull_meV_per_atom": 68, "magnetic_order": "none"}, "run_times": {"this_property": ["HSE06 single point (7 atoms, 24 k-points): 6 s on 16 vCPUs (Intel Xeon).", "HSE06 DFPT permittivity and Born charges with their ground state (7 atoms, 24 k-points, further k-points of its own for the field's response): 36 s on 16 vCPUs (Intel Xeon).", "Together these used 11 vCPU-minutes."]}}